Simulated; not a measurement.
{"formula": "ZrTi2Ni2Pd2As4", "space_group": "Pm", "property": "orbital make-up of the electronic states", "method": {"name": "r²SCAN, with Löwdin's projections of the states", "program": "our DFT code", "known_error": "In our tests on 61 crystals, our DFT code and VASP agreed within 0.05 eV on a centre and 1 point on a share nine times in ten, but another choice of orbitals often changes a share by 10 to 60% of itself, and typically moves a centre by 0.1 eV, or by 0.3 for an early metal's d and 0.7 for a metal's p."}, "notes": ["Our DFT code projects the states on free atoms' orbitals, made orthogonal by Löwdin's method, and our own script averages over energy, so counts and shares are approximate.", "A shell's centre is the mean energy of the middle 80% of its filled states, over all its element's atoms, and its marks are the means around their 10% and 90% points. Its count includes its share of the bonds, so a formally empty shell has one too.", "Energies are from the Fermi level, and states are counted down to −12 eV, or −17 for Zr 4d, Ti 3d, As 4s and As 4p. A shell may have gaps between its marks, so its centre is a mean and needn't be a level. Weight in a distant band can pull a mark far out, and the centre too.", "Densities of states are of both spins, and are converged to about 5%, except beside narrow peaks and in dips. Those at the Fermi level are averaged over about 0.1 eV, so beside a steep edge they take in its tail.", "The rest of the states lies in shells that aren't named, such as most elements' outer s, or in no orbital, as between the atoms. Most metals' empty p shells aren't projected on, so their neighbours' counts and shares take in part of that weight."], "values": {"filled_shells": {"Zr 4d": {"electrons_per_atom": 3.1, "centre_eV": -3.03, "lower_mark_eV": -7.9, "upper_mark_eV": -0.7}, "Ti 3d": {"electrons_per_atom": 2.9, "centre_eV": -2.3, "lower_mark_eV": -6.1, "upper_mark_eV": -0.6}, "Ni 3d": {"electrons_per_atom": 8.9, "centre_eV": -2.23, "lower_mark_eV": -4.1, "upper_mark_eV": -1.0}, "Pd 4d": {"electrons_per_atom": 9.1, "centre_eV": -4.09, "lower_mark_eV": -5.8, "upper_mark_eV": -2.0}, "As 4s": {"electrons_per_atom": 1.6, "centre_eV": -12.19, "lower_mark_eV": -13.0, "upper_mark_eV": -7.8}, "As 4p": {"electrons_per_atom": 3.8, "centre_eV": -4.32, "lower_mark_eV": -6.5, "upper_mark_eV": -1.3}}, "states_at_the_fermi_level_per_eV_per_atom": 0.24, "mean_states_per_eV_per_atom_in_ranges_from_the_fermi_level": {"−1.5 to 0 eV": 0.62, "−0.3 to 0 eV": 0.18, "0 to 0.3 eV": 0.56, "0 to 1.5 eV": 0.75}, "shares_at_the_fermi_level_percent": {"Ti 3d": 47, "Ni 3d": 16, "Zr 4d": 13, "As 4p": 10, "Pd 4d": 7, "As 4s": 1, "the rest": 4}, "states_at_the_fermi_level_per_eV_per_atom_of_its_element": {"Zr 4d": 0.35, "Ti 3d": 0.62, "Ni 3d": 0.21, "Pd 4d": 0.091, "As 4s": 0.006, "As 4p": 0.068}}, "structure": {"cell": {"a": 6.439, "b": 3.801, "c": 7.254, "beta": 90.36}, "sites": [["Zr", "1a", 0, 0, 0], ["Ti", "1a", 0.4931, 0, 0.8487], ["Ti", "1b", 0.5549, 0.5, 0.4789], ["Ni", "1a", 0.4107, 0, 0.2279], ["Ni", "1a", 0.8869, 0, 0.6231], ["Pd", "1b", 0.1792, 0.5, 0.7289], ["Pd", "1b", 0.6702, 0.5, 0.1083], ["As", "1a", 0.279, 0, 0.5283], ["As", "1a", 0.794, 0, 0.3172], ["As", "1b", 0.2819, 0.5, 0.073], ["As", "1b", 0.7731, 0.5, 0.7786]], "relaxed_in": "r²SCAN", "starting_structure": "a calculated one from the Open Quantum Materials Database"}, "ground_state": {"method": "r²SCAN", "program": "our DFT code", "energy_above_hull_meV_per_atom": 42, "magnetic_order": "none"}, "notes_on_the_results": {"notes": ["Within 1.5 eV of the Fermi level the density of states, per eV and atom and averaged over about 0.1 eV, is highest (1.04) at the lower end of that range. Within 1.5 eV of the Fermi level it is lowest (0.18) at −0.15 eV."]}, "run_times": {"this_property": ["Our DFT code, r²SCAN single point with density of states (11 atoms, 270 k-points, 1,530-point k-mesh for the density of states): 1.8 min on 16 vCPUs (Intel Xeon)."]}}